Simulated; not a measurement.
{"formula": "V3FeRu4", "space_group": "R-3m", "property": "magnetic moments under pressure", "method": {"name": "r²SCAN, from cells of slightly less and more volume with the shape and atoms relaxed, at 0 K", "program": "dft", "known_error": "In our tests of r²SCAN on three strongly magnetic metals, the net moment's fall with pressure was within 12% of the measured one in two of them, but three times too small in YFe₂, and in 29 crystals whose d ln m/d ln V was 1 or more, another meta-GGA found no magnetic order in half, and typically differed by a factor of two in the rest."}, "notes": ["The remaining notes are on the crystal's structure and ground state.", "r²SCAN can give a metal moments that are too large, or that the real one lacks, and can choose the wrong order."], "values": {"log_moment_slope_with_log_volume": 2.24, "hydrostatic_bulk_modulus_GPa": 252}, "structure": {"cell": {"a": 4.22, "c": 20.703}, "sites": [["V", "3a", 0, 0, 0], ["V", "6c", 0, 0, 0.2457], ["Fe", "3b", 0, 0, 0.5], ["Ru", "6c", 0, 0, 0.122], ["Ru", "6c", 0, 0, 0.3722]], "relaxed_in": "r²SCAN", "starting_structure": "a calculated one from the Alexandria database"}, "ground_state": {"method": "r²SCAN", "program": "dft", "energy_above_hull_meV_per_atom": 0, "magnetic_order": "ferrimagnetic"}, "notes_on_the_results": {"notes": ["With 2% less and more volume (steps of 0.02 in ln V), and the shape and atoms relaxed, in the same magnetic order, the pressure changes by +5.28 and −4.80 GPa, which is a bulk modulus of 252 GPa. Each 1% of volume changes a by 0.33% and c by 0.34%.", "The integral of the spin density's size, which is 0.85 μB per atom, changes by −4.29% when squeezed and by +4.68% when stretched, so d ln m/d ln V is 2.24. The net moment changes by +0.007 and −0.008 μB per formula unit."]}, "run_times": {"this_property": ["r²SCAN relaxation in a fixed cell, 5 runs (8 atoms, 864 k-points, spin-polarised): from 16 s (3 steps) to 43 s (4 steps) on 16 vCPUs (Intel Xeon), summing to 2.1 min."]}}